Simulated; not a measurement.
{"formula": "SrSn3Te4", "space_group": "P4/mmm", "property": "dielectric response", "method": {"name": "r²SCAN perturbation theory for the field, and r²SCAN+rVV10 finite displacements for the vibrations, at 0 K", "program": "dft", "known_error": "In our tests against measurements, in r²SCAN, electronic permittivities of main-group and closed-shell compounds were typically 4% too high (65 crystals)."}, "notes": ["In our tests on crystals that have gaps under 1.5 eV and no Pb or Bi, the electronic permittivity was up to 40% off.", "The indices and the reflectance, at normal incidence, hold well below the gap and above the vibrations, and the polarisability is by Clausius and Mossotti's relation. A single permittivity is a mean over directions, and the single index and the reflectance follow from the mean electronic permittivity. The principal indices are listed lowest first, and the birefringence is their spread.", "Tensors have x along a and y in the plane of a and b, and a Born tensor is that of the atom at its site's listed position, with a row for each direction of the field. An element's sites are numbered in the structure's order.", "The listed frequencies are harmonic, at Γ and transverse, with each degenerate set given once, and a negative one is imaginary. Stability away from Γ wasn't calculated.", "The remaining notes are on the crystal's structure and ground state.", "The ground state's two gaps alone don't show whether spin–orbit coupling has inverted the bands.", "With spin–orbit coupling a gap in r²SCAN+rVV10 is usually too narrow, unless the bands are inverted, so it needn't be nearer the real one than the gap without."], "caution": "Some of these results are doubtful; see the notes after them.", "structure": {"cell": {"a": 4.54, "c": 12.906}, "sites": [["Sr", "1a", 0, 0, 0], ["Sn", "1b", 0, 0, 0.5], ["Sn", "2h", 0.5, 0.5, 0.2534], ["Te", "1c", 0.5, 0.5, 0], ["Te", "1d", 0.5, 0.5, 0.5], ["Te", "2g", 0, 0, 0.2566]], "relaxed_in": "r²SCAN+rVV10", "starting_structure": "a calculated one, made by putting other elements into a structure from the Materials Project or the Crystallography Open Database and relaxing it with the learned potential PET-OMat"}, "values": {"static_permittivity": null, "electronic_permittivity": 29.7, "ionic_permittivity": null, "refractive_index": 5.45, "principal_refractive_indices": [4.688, 5.788, 5.788], "birefringence": 1.1, "reflectance_below_the_gap": 0.476, "electronic_polarisability_Å3_per_formula_unit": 57.5, "static_permittivity_tensor": null, "electronic_permittivity_tensor": [[33.5, 0, 0], [0, 33.5, 0], [0, 0, 22.0]], "born_charges_e": [{"site": "Sr", "mean": 2.08, "tensor": [[1.91, 0, 0], [0, 1.91, 0], [0, 0, 2.44]]}, {"site": "Sn1", "mean": 5.87, "tensor": [[6.97, 0, 0], [0, 6.97, 0], [0, 0, 3.67]]}, {"site": "Sn2", "mean": 7.08, "tensor": [[7.34, 0, 0], [0, 7.34, 0], [0, 0, 6.57]]}, {"site": "Te1", "mean": -3.58, "tensor": [[-2.16, 0, 0], [0, -2.16, 0], [0, 0, -6.42]]}, {"site": "Te2", "mean": -6.6, "tensor": [[-6.96, 0, 0], [0, -6.96, 0], [0, 0, -5.88]]}, {"site": "Te3", "mean": -5.97, "tensor": [[-7.22, 0, 0], [0, -7.22, 0], [0, 0, -3.47]]}], "infrared_active_frequencies_cm-1": [-49, -41, 22, 32, 50, 54, 85, 109, 120, 157], "permittivity_that_each_adds": null, "other_optical_frequencies_cm-1": [-23, 32, 82, 116], "highest_polar_longitudinal_frequency_cm-1": 160}, "ground_state": {"method": "r²SCAN+rVV10", "program": "dft", "energy_above_hull_meV_per_atom": 28, "magnetic_order": "none"}, "notes_on_the_results": {"notes": ["The least direct gap is only 0.37 eV in r²SCAN+rVV10, whose gaps are usually too narrow, so the electronic permittivity and the figures that grow with it may be too large. In our tests r²SCAN's ε∞ was 7% above measurement in GaAs, but 29% in Cu₂O, whose band edge has d states.", "The static permittivity is too unsure to count as a result. A vibration at Γ is imaginary, at 49i cm⁻¹, so in r²SCAN+rVV10 the crystal would distort, unless zero-point motion or heat holds it. The ions' response holds only at a minimum. Moving the atoms along the vibration at 49i cm⁻¹ would lower the space group to Amm2 or Pmm2, or further, depending on how its components are combined. From the electrons and the real vibrations alone, the static permittivity would be 73.2 in the plane of a and b and 30.7 along c, with a mean of 59.0. That leaves out a polar vibration that came out imaginary or at zero, so a real crystal's value may be far higher for a field along that vibration's dipole.", "The lowest optical vibration's kinetic energy is 56% Sn and 44% Te, and the highest one's 58% Sr and 42% Te.", "By site, the lowest vibration's kinetic energy is 50% Sn2 and 35% Te3.", "Spin–orbit coupling more than halves the gap in r²SCAN+rVV10, so these values, which leave it out, may be far off.", "The structure's symmetry forbids piezoelectricity.", "The remaining notes are on the crystal's structure and ground state.", "In r²SCAN+rVV10, a gap as narrow as this crystal's is often half the real one, or less."]}, "run_times": {"this_property": ["r²SCAN+rVV10 finite-difference Γ-point phonons with their ground state (8 atoms, 128 k-points): 2.0 min on 4 vCPUs (Intel Xeon 6975P-C).", "r²SCAN DFPT permittivity and Born charges with their ground state (8 atoms, 128 k-points, 432-point k-mesh for the density and further k-points of its own for the field's response): 13 min on 4 vCPUs (Intel Xeon 6975P-C).", "Together these used 58 vCPU-minutes."]}}